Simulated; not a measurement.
{"formula": "V3Mn4Al", "space_group": "Pmmm", "property": "relaxed structure and formation energy", "method": {"name": "r²SCAN", "program": "dft", "known_error": "On magnetic metals in our tests, it missed measured formation enthalpies by 0.08 eV per atom and volumes by 2% on average. Its competing phases and elements may have used any of our builds. Put on one zero, their energies agreed within 0.13 meV per atom in nine of ten, but about one magnetic run in fifty ended in another state."}, "notes": ["A learned potential took the relaxation's first steps, and DFT finished it. No distortion of lower symmetry was looked for, except any that an order of spins or orbitals brings, so the crystal may be unstable against one.", "In our tests the cohesive energies of 22 transition metals missed by 0.4 eV per atom on average, and a compound carries its elements' errors in proportion.", "The states at the Fermi level are averaged over about 0.1 eV.", "A label such as V1 counts that element's sites, in the structure's order.", "The formation energy is relative to bcc V, antiferromagnetic δ-Mn (lower in r²SCAN than its usual form) and fcc Al.", "Our list of phases has no other structure of this formula, so none was compared.", "r²SCAN can give a metal moments that are too large, or that the real one lacks, and can choose the wrong order.", "r²SCAN's large moments on V made several metals' volumes over 5% too large in our tests."], "structure": {"cell": {"a": 3.02, "b": 4.239, "c": 8.474}, "sites": [["V", "1a", 0, 0, 0], ["V", "2r", 0, 0.5, 0.2563], ["Mn", "1f", 0.5, 0.5, 0], ["Mn", "1h", 0.5, 0.5, 0.5], ["Mn", "2s", 0.5, 0, 0.2456], ["Al", "1c", 0, 0, 0.5]], "relaxed_in": "r²SCAN", "before_relaxation": {"source": "a calculated one from the Alexandria database", "space_group": "Pmmm", "cell": {"a": 2.906, "b": 4.086, "c": 8.139}, "sites": [["V", "1a", 0, 0, 0], ["V", "2r", 0, 0.5, 0.2559], ["Mn", "1f", 0.5, 0.5, 0], ["Mn", "1h", 0.5, 0.5, 0.5], ["Mn", "2s", 0.5, 0, 0.2419], ["Al", "1c", 0, 0, 0.5]]}}, "values": {"formation_energy_eV_per_atom": -0.289, "energy_above_hull_meV_per_atom": 8, "cohesive_energy_eV_per_atom": 4.1, "band_gap_eV": 0.0, "states_at_fermi_level_per_eV_per_atom": 0.35, "unenhanced_sommerfeld_coefficient_mJ_per_K2_per_mol_of_atoms": 0.83, "density_g_per_cm3": 6.12, "volume_Å3_per_atom": 13.56, "magnetic_order": "ferrimagnetic", "kind_of_order_is_decided_in_this_method": true, "net_moment_μB_per_formula_unit": 4.1, "dimensions_of_bonding": 3, "is_polar": false, "nearest_neighbours_Å": {"V–Mn": 2.56, "Mn–Al": 2.6}, "neighbours": {"V1": "8 Mn (4 at 2.57 and 4 at 2.60 Å) and 6 V (2 at 3.02 and 4 at 3.03 Å)", "V2": "8 Mn (2 at 2.56, 4 at 2.60 and 2 at 2.65 Å), 2 Al at 2.96 Å and 4 V (2 at 3.02 and 2 at 3.03 Å)", "Mn1": "8 V (4 at 2.60 and 4 at 2.65 Å) and 6 Mn (4 at 2.97 and 2 at 3.02 Å)", "Mn2": "4 V at 2.56 Å, 4 Al at 2.60 Å and 6 Mn at 3.02 Å", "Mn3": "6 V (2 at 2.57 and 4 at 2.60 Å), 2 Al at 2.63 Å and 6 Mn (2 at 2.97 and 4 at 3.02 Å)", "Al": "8 Mn (4 at 2.60 and 4 at 2.63 Å), 4 V at 2.96 Å and 2 Al at 3.02 Å"}, "lowest_mixture_of_other_formulas": [{"formula": "V5Mn6Al", "space_group": "Immm", "share_of_atoms": 0.75, "formation_energy_eV_per_atom": -0.276, "structure_is_from": "Alexandria"}, {"formula": "Mn2VAl", "space_group": "Fm-3m", "share_of_atoms": 0.25, "formation_energy_eV_per_atom": -0.359, "structure_is_from": "the Materials Project"}], "energy_above_that_mixture_meV_per_atom": 8}, "notes_on_the_results": {"notes": ["The hull is built from a list of measured and predicted phases of these elements, in the same method. Most of those were relaxed by a learned potential and then loosely by DFT, which in a few left the potential's cell as it was. Where a further search of such a phase's structure and magnetic order ended lower and lowers the hull, that result counts.", "The relaxed crystal is itself among the listed phases, one from Alexandria."]}, "run_times": {"relaxation_and_ground_state": ["The learned potential PET-OMat, first guess at the structure, which DFT may not use (8 atoms): 7 s on 4 vCPUs (AMD EPYC).", "r²SCAN single point, 13 runs (spin-polarised): from 38 s (8 atoms, 96 k-points) to 12 min (8 atoms, 420 k-points, light settings) on 4 vCPUs, summing to 52 min.", "r²SCAN single point, 17 runs (spin-polarised, light settings): from 31 s (16 atoms, 224 k-points) to 16 min (16 atoms, 240 k-points) on 16 vCPUs, summing to 57 min.", "r²SCAN single point, 10 runs (8 atoms, 420 k-points, spin-polarised, light settings): 30 to 48 s each on one H100 GPU, summing to 6.5 min.", "r²SCAN relaxation (8 atoms, 420 k-points, spin-polarised, 8 steps): 30 s on 16 vCPUs (Intel Xeon).", "r²SCAN relaxation, 3 runs: from 16 s (8 atoms, 378 k-points, 7 steps) to 6.0 min (16 atoms, 192 k-points, spin-polarised, 13 steps) on 4 vCPUs (Intel Xeon), summing to 7.4 min.", "r²SCAN single point, 10 runs: from 13 s (8 atoms, 420 k-points, spin-polarised, light settings) to 1.8 min (16 atoms, 240 k-points, spin-polarised, light settings) on 4 vCPUs, summing to 7.8 min.", "r²SCAN single point, 5 runs (16 atoms, spin-polarised, light settings): from 8 s (224 k-points) to 65 s (240 k-points) on 16 vCPUs, summing to 2.4 min.", "r²SCAN single point (16 atoms, 240 k-points, spin-polarised, light settings): 4 s on one H100 GPU.", "r²SCAN single point, with its SCF unconverged (16 atoms, 210 k-points, spin-polarised, light settings): 18 min on 4 vCPUs (Intel Xeon Platinum 8259CL).", "r²SCAN single point with band energies (8 atoms, 800 k-points, bands at 342 k-points, spin-polarised): 80 s on 4 vCPUs (Intel Xeon).", "Together these used 22 vCPU-hours and 6.6 min of an H100."]}}